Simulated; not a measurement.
{"formula": "Sr2Ca3Sb4", "space_group": "P2_1/c", "property": "surface energy and band edges", "of": {"face": "(0 1 0)", "termination": "Sr, with Ca at 0.28 Å beneath it as cut"}, "method": {"name": "r²SCAN+rVV10 on a slab, with HSE06 for the band edges that are marked so", "program": "dft", "known_error": "In our tests on ten faces, ionisation energies were on average 0.4 eV off in HSE06 and 0.8 in r²SCAN, and up to 1.1 and 1.7 too low (MgO), and seven faces' affinities 0.3 and 0.4 eV off on average, and up to 0.9 and 1.2; the surface energy is untested."}, "notes": ["The slab is bare and stoichiometric. A learned potential (PET-OMat) chose its cut and starting positions, from which r²SCAN+rVV10 relaxed it, with its middle held. A reconstruction may have been missed.", "The values leave out spin–orbit coupling."], "caution": "The crystal's structure or ground state is in some doubt; see the notes after the results.", "values": {"surface_energy_J_per_m2": 0.71, "ionisation_energy_eV": 2.83, "electron_affinity_eV": 2.54, "ionisation_energy_hse06_eV": 2.89, "electron_affinity_hse06_eV": 2.35, "gap_at_face_eV": 0.29, "tensile_surface_stress_averaged_over_directions_N_per_m": -0.2, "outer_atoms_move_out_from_slab_middle_A": {"Sr": -0.29}}, "structure": {"cell": {"a": 8.905, "b": 8.387, "c": 8.32, "beta": 112.99}, "sites": [["Sr", "4e", 0.3175, 0.186, 0.4519], ["Ca", "2a", 0, 0, 0], ["Ca", "4e", 0.277, 0.6522, 0.2826], ["Sb", "4e", 0.0053, 0.1234, 0.623], ["Sb", "4e", 0.4012, 0.5405, 0.6766]], "relaxed_in": "r²SCAN+rVV10", "starting_structure": "a guess, made by putting other elements into another crystal's structure, and relaxing or resizing it with learned potentials", "slab": {"atoms": 54, "thickness_A": 25.2, "surface_cell": {"a": 8.32, "b": 8.91, "gamma": 67.0}}}, "ground_state": {"method": "r²SCAN+rVV10", "program": "dft", "energy_above_hull_meV_per_atom": 0, "magnetic_order": "none"}, "notes_on_the_results": {"notes": ["The cut breaks 8.8 Ca–Sb (3.07 to 3.47 Å) and 8.8 Sr–Sb (3.44 to 3.84 Å) bonds per nm², besides 5.9 Sr–Ca (3.68 to 4.00 Å) contacts, for the two new faces together.", "The remaining notes are on the crystal's structure and ground state.", "In r²SCAN+rVV10, a gap as narrow as this crystal's is often half the real one, or less."]}, "run_times": {"this_property": ["The learned potential PET-OMat, first guess at the structure, which DFT may not use (18 atoms): 10 s on 4 vCPUs (AMD EPYC).", "The learned potential PET-OMat, screening and relaxations of candidate slabs, 3 runs (at most 128 atoms): from 67 s (1 face) to 5.1 min (15 faces) on 16 vCPUs, summing to 7.9 min.", "r²SCAN+rVV10 relaxation in a fixed cell, 9 runs (cell with vacuum): from 35 s (36 atoms, 9 k-points, 4 steps) to 19 min (108 atoms, 15 k-points, 9 steps) on 16 vCPUs (Intel Xeon), summing to 38 min.", "r²SCAN+rVV10 single point, 17 runs: from 17 s (18 atoms, 80 k-points) to 9.0 min (108 atoms, 28 k-points, cell with vacuum) on 16 vCPUs (Intel Xeon), summing to 40 min.", "r²SCAN+rVV10 single point with band energies, 6 runs: from 14 s (18 atoms, 36 k-points, bands at 1 k-point) to 14 min (108 atoms, 28 k-points, bands at 17 k-points, cell with vacuum) on 16 vCPUs (Intel Xeon), summing to 27 min.", "HSE06 single point with band energies (18 atoms, 36 k-points, bands at 6 k-points): 50 s on 32 vCPUs (Intel Xeon).", "HSE06 single point with band energies, 5 runs (18 atoms, 36 k-points): from 50 s (bands at 8 k-points) to 91 s (bands at 17 k-points) on 32 vCPUs (AMD EPYC), summing to 6.0 min.", "HSE06 single point, 2 runs (36 atoms, 4 k-points, cell with vacuum): 93 s to 3.2 min each on 16 vCPUs (Intel Xeon).", "Together these used 35 vCPU-hours.", "These runs were for 4 cuts of its faces together."]}}